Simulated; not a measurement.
{"film": "hydrogenated amorphous carbon (a-C:H) with 36% H", "guest": "Co", "method": "Plane-wave PAW DFT in our DFT code, at Γ, in fixed periodic cells with one added atom of the guest. Many starts were proposed by a learned potential, and r²SCAN found every structure here, with a cutoff of 330 eV, coarse grids and a held total spin. Energies are single points at those structures, with a free spin and the program's search for lower electronic states, in r²SCAN, r²SCAN+rVV10 and PBEsol at 570 eV, and in HSE06 and DD-PBE0 at 510 eV. (The cutoffs are smooth, and the program's warnings quote their upper ends, 10% higher.) Another method may prefer another site, spin or path than r²SCAN's. DD-PBE0 is PBE0 with 1/ε∞ of exact exchange, here 0.27. A full shell with a wide gap was tested for a magnetic state only in r²SCAN. There is no spin–orbit coupling, and no thermal or zero-point term. A cell's highest filled and lowest empty Kohn–Sham levels are given where they lie at the guest, shifted for its images, which can put them outside the gap.", "cells": "The film is modelled by 5 periodic cells, with no surface, which were chosen from 12 for a low energy and a wide gap. Each was built from chosen groups, with no dangling bond, by Wooten, Winer and Weaire's bond switching on our own rough springs, at a chosen 1.75 g/cm³, so its chemistry is assumed, and a deposited film has more defects. The learned potential PET-MAD-S 1.6 then relaxed each, with or without a brief anneal, and kept whichever of 20 or more local disturbances lowered it, and r²SCAN+rVV10 relaxed it to zero stress. This record uses 2 of them.", "check_against_measurements": "We found no measured energy of solution or charge level to check these against. Ten ions' bonds in silica, two silicate glasses and As₂Se₃ were a mean of 3.7% from those in X-ray absorption, and mostly too long, which missed our mark of 3%. The measured ions have compensating charges nearby, which these lack, and six are in a glass of another composition.", "known_errors": "Cells scatter by a median 0.14 eV, and in 10 trials another seed's first search moved the stablest energy by a mean of 0.15 eV (each about 6% of a typical one), and at worst by 0.65 eV. In cells four times as large, 9 energies at charge +1 moved by a mean of 0.02 eV (about 1%), 16 at +2 by 0.10 eV (2%), and 10 at higher charges by 0.25 eV (5%), and at worst by 0.53 eV. About a tenth of charged sites have a potential that is centred away from the guest, and can be further off. VASP's r²SCAN, at the same structures, differed from 21 energies of solution by a mean of 0.04 eV (1.5%). A search twice as hard found a site over 0.1 eV lower for 16 of 81 charges, and ended that much higher for 3. Real films have rarer and deeper sites, and other defects, than a few small cells do, and their density may differ.", "film_alone": {"atoms_in_a_cell": {"C": 96, "H": 54}, "density_g_per_cm3": 1.75, "r²SCAN_permittivity_at_Γ_as_a_median_of_three_cells": {"static": 3.82, "optical": 3.73}, "gap_at_Γ_eV": {"r²SCAN": 2.42, "r²SCAN+rVV10": 2.41, "PBEsol": 2.22, "HSE06": 3.15, "DD-PBE0": 4.03}}, "definitions": "An energy of solution is that of moving one atom from its own crystal (ferromagnetic hcp Co, relaxed in each semilocal method on a dense mesh), or from the vacuum, to the lowest site found in a cell. Any electrons go to or from the middle of that method's gap. A real contact sets another Fermi level, and each eV higher adds the charge × 1 eV, so a negative energy needn't mean that the metal dissolves. A charge is the whole cell's, and needn't be the guest's oxidation state. Its images are corrected by Kumagai and Oba's scheme. Charges from −1 to +2 were tried. A learned potential relaxed over 100 starts in a cell, in its voids and its bonds, and at each charge r²SCAN relaxed the lowest few and some others. The guest replaces no atom, so a slow reaction with the film could end lower. A charge has values only if r²SCAN leaves no loose electron, hole or spin in the film in at least half of the cells, though the film's own bonds may take up or give a pair of electrons. A level under 0 or over the gap lies in a band. Two of the film's atoms count as bonded up to 0.33 Å over their covalent radii's sum, unless both are Si, Ge, B or P and they share two or more N, O or C neighbours. A bond is listed as broken or made only if their distance also changes by over 0.5 Å, and a metal's contacts with metals, Si or Ge aren't listed.", "stablest_charge_at_mid-gap": {"r²SCAN": "0", "r²SCAN+rVV10": "0", "PBEsol": "0", "HSE06": "0", "DD-PBE0": "0"}, "its_mean_energy_of_solution_eV": {"from_its_crystal": {"r²SCAN": 1.35, "r²SCAN+rVV10": 1.3, "PBEsol": 1.28}, "from_the_free_atom": {"r²SCAN": -3.28, "r²SCAN+rVV10": -3.6, "PBEsol": -4.54, "HSE06": -2.09, "DD-PBE0": -1.98}}, "references'_moments_μB": {"the_free_atom": 3.0, "an_atom_of_its_crystal": {"r²SCAN": 1.8, "r²SCAN+rVV10": 1.7, "PBEsol": 1.6}}, "mean_charge_levels_over_the_valence_edge_eV": {"r²SCAN": {"+1/0": 0.24, "0/−1": 2.13}, "r²SCAN+rVV10": {"+1/0": 0.24, "0/−1": 2.1}, "PBEsol": {"+1/0": -0.22, "0/−1": 2.14}, "HSE06": {"+1/0": 0.89, "0/−1": 2.66}, "DD-PBE0": {"+1/0": 1.37, "0/−1": 3.13}}, "methods_agree_on": {"the_stablest_charge": true, "the_sign_from_its_crystal": true, "the_sign_from_the_free_atom": true}, "by_charge": {"−1": {"mean_from_its_crystal_eV": {"r²SCAN": 2.26, "r²SCAN+rVV10": 2.2, "PBEsol": 2.31}, "mean_from_the_free_atom_eV": {"r²SCAN": -2.36, "r²SCAN+rVV10": -2.7, "PBEsol": -3.51, "HSE06": -1.0, "DD-PBE0": -0.87}, "r²SCAN_lowest_sites": {"cell 1": {"from_its_crystal_eV": 2.25, "charge_correction_in_that_eV": 0.28, "film's_bonds_changed": {"broken": {"C–H": 1}}, "neighbours_Å": "H 1.58, C 2.06, C 2.08, H 2.09, C 2.10, C 2.15", "guest's_Bader_charge_e": 0.74, "cell's_moment_μB": 2.0, "guest's_Hirshfeld_moment_μB": 1.92, "lowest_empty_level": {"over_the_film's_valence_edge_eV": 2.62, "share_on_the_guest": 0.79}, "atoms_within_3.6_Å_of_the_guest_xyz": "H 0.96 -0.73 -1.02; C -1.72 0.95 0.61; C -1.96 -0.41 0.58; H 0.15 -1.80 1.05; C 0.69 1.37 1.43; C 1.37 0.18 1.64; H -0.83 2.27 -0.78; H 1.10 2.19 0.85; C -0.24 -1.67 2.08; C -1.86 1.97 -0.51; C -1.72 -1.20 1.88; C 0.67 -0.62 2.73; H -0.57 1.12 -2.64; H 0.76 -2.80 -0.60; C -0.35 1.61 2.52; C -1.80 1.61 1.96; H -1.07 -1.39 -2.66; C 2.77 -0.19 1.58; H 2.91 -1.33 -0.19; C -2.43 1.42 -1.80; C -1.64 0.96 -2.78; C -3.27 -0.94 -0.04; C 0.01 0.50 3.53"}, "cell 2": {"from_its_crystal_eV": 2.28, "charge_correction_in_that_eV": 0.43, "film's_bonds_changed": "none", "neighbours_Å": "C 1.90, C 1.96, C 2.03, C 2.03, C 2.16, C 2.17", "guest's_Bader_charge_e": 0.57, "cell's_moment_μB": 0.0, "guest's_Hirshfeld_moment_μB": 0.33, "highest_filled_level": {"over_the_film's_valence_edge_eV": 2.41, "share_on_the_guest": 0.4}, "atoms_within_3.6_Å_of_the_guest_xyz": "C 0.55 -1.72 0.57; C 1.71 -0.29 -0.90; C 0.24 1.98 -0.39; C 0.10 1.24 -1.61; C 2.06 0.64 0.08; C -0.63 -2.07 -0.17; H -1.54 -0.65 1.47; C 1.12 0.28 -2.10; C 1.74 -1.82 -0.41; C 1.65 2.10 0.17; C 2.57 0.22 1.30; C -0.18 -2.54 -1.47; H -2.83 -0.49 -0.65; C 0.70 -2.19 2.02; C -1.77 -1.66 1.88; C -1.76 -2.60 0.70; C 1.17 -2.59 -1.56; C -0.74 3.16 -0.25; H -1.50 -0.25 -2.91; C -0.89 1.78 -2.61; H -0.64 2.71 1.80; C 1.86 2.39 1.68; C -0.62 -1.99 2.83; C 2.45 1.20 2.24; C -2.12 2.73 -0.72; C 2.98 -1.15 1.60"}}}, "0": {"mean_from_its_crystal_eV": {"r²SCAN": 1.35, "r²SCAN+rVV10": 1.3, "PBEsol": 1.28}, "mean_from_the_free_atom_eV": {"r²SCAN": -3.28, "r²SCAN+rVV10": -3.6, "PBEsol": -4.54, "HSE06": -2.09, "DD-PBE0": -1.98}, "r²SCAN_lowest_sites": {"cell 1": {"from_its_crystal_eV": 1.54, "film's_bonds_changed": "none", "neighbours_Å": "C 1.86, C 1.92, C 1.99, C 2.03, C 2.05, C 2.08", "guest's_Bader_charge_e": 0.69, "cell's_moment_μB": 1.0, "guest's_Hirshfeld_moment_μB": 1.01, "highest_filled_level": {"over_the_film's_valence_edge_eV": 0.55, "share_on_the_guest": 0.83}, "lowest_empty_level": {"over_the_film's_valence_edge_eV": 2.24, "share_on_the_guest": 0.45}, "atoms_within_3.6_Å_of_the_guest_xyz": "C -0.94 -1.09 -1.17; C 0.82 0.05 1.74; C 1.48 1.00 0.88; C 0.31 -0.86 -1.82; C 0.63 1.93 0.27; C 1.14 -1.24 1.23; H -1.83 -0.54 -1.46; C -0.30 0.49 2.52; H -0.09 1.04 -2.46; C 2.46 -1.18 0.48; C 2.76 0.40 0.37; C -0.42 2.57 1.14; C -1.14 -2.52 -0.73; C 1.19 -2.13 -1.68; C 0.26 0.16 -2.99; H 0.51 2.35 -1.84; C -0.79 1.74 2.37; C 1.04 2.73 -0.97; H -1.48 2.64 -0.78; C -1.43 -2.75 0.75; C 0.82 -2.50 1.94; C -1.66 2.81 0.28; C 2.95 1.01 -1.01; H -3.20 -0.82 0.38; C 2.55 -1.97 -0.88; H -0.68 -0.16 3.31; C 0.21 -3.21 -1.04"}, "cell 2": {"from_its_crystal_eV": 1.15, "film's_bonds_changed": "none", "neighbours_Å": "H 1.88, C 1.92, C 1.99, C 1.99, C 2.05, H 2.10", "guest's_Bader_charge_e": 0.7, "cell's_moment_μB": 1.0, "guest's_Hirshfeld_moment_μB": 1.17, "highest_filled_level": {"over_the_film's_valence_edge_eV": 0.14, "share_on_the_guest": 0.6}, "atoms_within_3.6_Å_of_the_guest_xyz": "H 0.31 -0.17 -1.84; C -1.81 -0.55 -0.34; C 0.66 1.82 -0.44; C -0.76 1.80 -0.36; C -1.05 -1.74 -0.25; H 2.07 -0.18 0.28; H 0.27 -1.80 1.64; H -2.12 -0.20 -1.32; C 0.50 -1.19 -2.24; H 1.13 1.89 -1.42; H -1.43 1.83 -1.22; C -0.61 -0.17 2.57; C -1.14 2.21 0.99; C -0.52 -2.14 -1.60; C -2.76 -0.32 0.80; C 1.17 2.66 0.70; C -2.12 0.26 2.16; C 0.35 0.72 2.93; C 1.95 -1.49 -1.81; C -0.03 2.60 1.65; C -0.29 -1.70 2.57; C 2.95 -0.13 0.95; C -1.59 -2.85 0.76; H 2.08 -2.40 -1.22; C -2.32 1.79 1.82; H -3.12 -1.31 1.03; C 2.76 0.87 2.04; H 3.08 -1.14 1.38"}}}, "+1": {"mean_from_its_crystal_eV": {"r²SCAN": 2.31, "r²SCAN+rVV10": 2.26, "PBEsol": 2.62}, "mean_from_the_free_atom_eV": {"r²SCAN": -2.31, "r²SCAN+rVV10": -2.63, "PBEsol": -3.21, "HSE06": -1.4, "DD-PBE0": -1.34}, "r²SCAN_lowest_sites": {"cell 1": {"from_its_crystal_eV": 2.53, "charge_correction_in_that_eV": 0.46, "film's_bonds_changed": "none", "neighbours_Å": "C 1.91, C 1.92, C 2.09, C 2.14, C 2.20", "guest's_Bader_charge_e": 0.81, "cell's_moment_μB": 2.0, "guest's_Hirshfeld_moment_μB": 1.75, "lowest_empty_level": {"over_the_film's_valence_edge_eV": 0.43, "share_on_the_guest": 0.51}, "atoms_within_3.6_Å_of_the_guest_xyz": "C -0.66 -1.06 -1.45; C 1.08 0.09 1.59; C 1.69 1.03 0.67; C 1.40 -1.20 1.09; C 0.88 2.01 0.11; H -1.54 -0.44 -1.67; C 0.54 -0.88 -2.10; C -0.05 0.54 2.37; C -0.88 -2.46 -0.93; C -0.18 2.63 0.97; H 0.20 1.07 -2.62; C -0.53 1.80 2.20; C 2.68 -1.13 0.29; C -1.17 -2.65 0.56; C 2.96 0.44 0.16; H -2.99 -0.74 0.18; H -1.22 2.70 -0.96; C 1.44 -2.11 -1.89; H -0.44 -0.10 3.15; C -1.42 2.85 0.10; H 0.72 2.40 -2.00; C 1.07 -2.46 1.78; C 0.53 0.21 -3.20; C 1.28 2.78 -1.14; C 0.46 -3.17 -1.24; C -2.25 -2.32 1.32; C 3.17 1.05 -1.21; C 2.79 -1.92 -1.08"}, "cell 2": {"from_its_crystal_eV": 2.09, "charge_correction_in_that_eV": 0.46, "film's_bonds_changed": "none", "neighbours_Å": "H 1.95, C 2.10, C 2.11, H 2.11, C 2.15, C 2.23, C 2.39", "guest's_Bader_charge_e": 0.82, "cell's_moment_μB": 2.0, "guest's_Hirshfeld_moment_μB": 1.84, "lowest_empty_level": {"over_the_film's_valence_edge_eV": 0.14, "share_on_the_guest": 0.49}, "atoms_within_3.6_Å_of_the_guest_xyz": "H 1.95 -0.10 -0.01; C -1.97 -0.43 -0.59; C 0.47 1.93 -0.71; H 0.18 -0.07 -2.10; C -1.27 -1.63 -0.57; H 0.14 -1.72 1.34; C -0.92 1.94 -0.61; C -0.76 -0.05 2.26; H -2.14 0.03 -1.55; H 0.95 1.91 -1.68; C 0.36 -1.08 -2.52; C -1.31 2.34 0.72; C 0.20 0.85 2.64; C -0.44 -1.59 2.27; H -1.59 1.85 -1.45; C -0.67 -2.01 -1.89; C 2.81 -0.02 0.69; C 1.00 2.75 0.44; C -2.92 -0.20 0.53; C -2.28 0.38 1.89; C -0.19 2.71 1.39; C 1.81 -1.39 -2.09; C -1.75 -2.73 0.48; C 2.61 0.98 1.77; H 2.94 -1.03 1.11; H 1.95 -2.32 -1.54; C 1.64 0.57 2.93; C -2.49 1.91 1.55; H 1.24 -3.27 0.41; C -1.77 -2.33 2.02; H -3.28 -1.18 0.76; C 2.31 2.43 1.22"}}}}, "charges_with_no_value": {"+2": "In r²SCAN a hole lies in the film, or in a new bond between its anions, in most or all of the cells."}, "doubts": ["Some of these results are doubtful; see the notes after them."], "notes_on_the_results": {"doubts": ["At charge −1 in cell 1, in r²SCAN and r²SCAN+rVV10, an electron lies in the film, away from the guest.", "At charge −1 in cell 1, the program questions the state or energy in PBEsol (changed_orbitals).", "At charge −1 in cell 1, the film ends 0.50 eV lower in r²SCAN once the guest is taken out again, and that gain isn't counted.", "At charge −1 in cell 2, the state in HSE06 and DD-PBE0 has opposite spins on different atoms, but the structure was found without spin.", "At charge −1, the cells' sites rank quite differently in PBEsol than in r²SCAN, so the mean there is probably too high, and its levels unsure.", "At charge 0 in cell 1, a site that was lower only by the film's own settling was passed over."]}, "run_times": ["the guest's starting places, by geometry alone, 2 runs: 29 to 58 s each on 4 vCPUs (Intel Xeon).", "relaxations with a learned potential, and not DFT, 16 runs (151 atoms): 8 to 30 s each on one shared H100.", "relaxations at each charge, in r²SCAN at the searches' cutoff, in our DFT code, 2 runs (151 atoms): 193 to 227 s each on one H100.", "single points in r²SCAN, then r²SCAN+rVV10, then PBEsol, with the search for lower states, in our DFT code, 8 runs (150 to 151 atoms): 64 to 674 s each on 8 vCPUs (AMD EPYC, AMD EPYC 9755, Intel Xeon).", "single points in HSE06, then DD-PBE0, with the search for lower states, in our DFT code, 2 runs (150 atoms): 14 s each on one H200.", "relaxations at each charge, in r²SCAN at the searches' cutoff, in our DFT code (151 atoms): 504 s on 4 vCPUs (AMD EPYC).", "relaxations of the film with the guest taken out, in r²SCAN at the searches' cutoff, in our DFT code, 5 runs (150 atoms): 42 to 275 s each on 4 vCPUs (AMD EPYC, AMD EPYC 9755).", "single points in r²SCAN, with the search for lower states, in our DFT code, 3 runs (150 atoms): 54 to 254 s each on 8 vCPUs (AMD EPYC 9755).", "single points in HSE06, then DD-PBE0, with the search for lower states, in our DFT code, 6 runs (151 atoms): 27 to 40 s each on one H100.", "the free atom in r²SCAN, in our DFT code (1 atoms): 367 s on 8 vCPUs (AMD EPYC).", "the free atom in r²SCAN+rVV10, in our DFT code (1 atoms): 169 s on 8 vCPUs (AMD EPYC).", "the free atom in PBEsol, in our DFT code (1 atoms): 37 s on 8 vCPUs (AMD EPYC).", "the free atom in HSE06, in our DFT code (1 atoms): 197 s on 8 vCPUs (AMD EPYC).", "the free atom in DD-PBE0, in our DFT code (1 atoms): 160 s on 8 vCPUs (AMD EPYC).", "the guest's own crystal, relaxed in r²SCAN, in our DFT code (2 atoms): 24 s on 8 vCPUs (AMD EPYC).", "the guest's own crystal, relaxed in r²SCAN+rVV10, in our DFT code (2 atoms): 17 s on 8 vCPUs (AMD EPYC).", "the guest's own crystal, relaxed in PBEsol, in our DFT code (2 atoms): 10 s on 8 vCPUs (AMD EPYC)."]}